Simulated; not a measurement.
{"formula": "LiBa4Ga5Se12", "space_group": "P-42_1c", "property": "relaxed structure and ground state", "method": {"name": "rev-vdW-DF2", "program": "VASP 6.6.1", "in_general": "The crystal is relaxed with density functional theory in VASP, a plane-wave PAW code, using rev-vdW-DF2, a nonlocal van der Waals functional, with spin. DFT starts from a learned potential's guess (PET-MAD or PET-OMat) where that lies near the starting structure, and from the starting structure too where the guess goes far. A few collinear magnetic orders are tried wherever a moment survives, and the relaxation keeps the starting symmetry unless such an order lowers it. All this is at 0 K, for perfectly ordered crystals, without zero-point energy, spin–orbit coupling or a Hubbard U. VASP gives the energies, forces and stresses, and our own optimiser moves the atoms and the cell, with the stress corrected for the finite cutoff."}, "structure": {"cell": {"a": 13.678, "c": 6.534}, "sites": [["Li", "2a", 0, 0, 0], ["Ba", "8e", 0.0195, 0.3068, 0.0496], ["Ga", "2b", 0, 0, 0.5], ["Ga", "8e", 0.1432, 0.7557, 0.5506], ["Se", "8e", 0.0126, 0.641, 0.5484], ["Se", "8e", 0.0966, 0.9036, 0.7388], ["Se", "8e", 0.1948, 0.7955, 0.2033]], "relaxed_in": "rev-vdW-DF2", "starting_structure": "a measured one from the Crystallography Open Database", "before_relaxation": {"space_group": "P-42_1c", "cell": {"a": 13.591, "c": 6.515}, "sites": [["Li", "2a", 0, 0, 0], ["Ba", "8e", 0.0224, 0.2997, 0.0478], ["Ga", "2b", 0, 0, 0.5], ["Ga", "8e", 0.1416, 0.7566, 0.553], ["Se", "8e", 0.0123, 0.6405, 0.5455], ["Se", "8e", 0.0896, 0.9, 0.7392], ["Se", "8e", 0.196, 0.7919, 0.2097]]}}, "values": {"volume_Å3_per_atom": 27.78, "density_g_per_cm3": 5.03, "formation_energy_eV_per_atom": -1.243, "band_gap_eV": 1.72, "least_direct_gap_eV": 1.72, "magnetic_order": "none"}, "measured": ["Measured at 93 K: a = 13.591 Å and c = 6.515 Å (Yin et al., Dalton Transactions, 2012; COD 7018053). The relaxed volume is 1.6% larger. In the measured cell, the relaxed fractional coordinates put every atom within 0.11 Å of its measured place."], "notes_on_the_results": {"notes": ["Relaxed LiBa₄Ga₅Se₁₂: space group P-42_1c, 44 atoms in the primitive cell, 27.78 Å³ per atom, 5.03 g/cm³", "Neighbours: Li has 4 Se at 2.53 Å [LiSe₄ tetrahedron, angles 95 to 117°]. Ba has 9 Se (7 at 3.27 to 3.40 and 2 at 3.86 to 4.23 Å), 3 Ga (1 at 3.83, 1 at 4.04 and 1 at 4.05 Å) and 1 Li at 4.22 Å [1 more Se at 4.87 Å]. Ga1 and Ga2 have 4 Se at 2.38 to 2.46 Å [GaSe₄ tetrahedron, angles 100 to 115°]. Se1 has 1 Ga at 2.38 Å and 4 Ba at 3.27 to 3.38 Å. Se2 has 2 Ga at 2.43 and 2.45 Å, 1 Li at 2.53 Å and 2 Ba at 3.36 and 3.86 Å. Se3 has 2 Ga at 2.44 and 2.46 Å (107° apart) and 3 Ba (1 at 3.39, 1 at 3.40 and 1 at 4.23 Å). The shortest Li–Ga distance is 3.27 Å and Ga–Ga 3.89 Å.", "Formation energy: −1.243 eV per atom, from bcc Li (space group Im-3m), bcc Ba (space group Im-3m), α-Ga (space group Cmce) and trigonal Se (space group P3_121).", "Magnetism: no moments survive from a start with parallel spins.", "Band gap (rev-vdW-DF2): 1.72 eV, direct, at Γ."]}, "run_times": {"this_calculation": ["The learned potential PET-MAD, first guess at the structure, which DFT may not use (44 atoms): 14 s on 4 vCPUs (Intel Xeon).", "VASP, rev-vdW-DF2 single point, 2 runs (44 atoms): 4.0 min (4 k-points, spin-polarised, light settings) and 6.5 min (24 k-points) on 32 vCPUs (AMD EPYC).", "The learned potential PET-OMat, finite-difference Hessian to precondition DFT's relaxation (44 atoms): 11 s on 4 vCPUs (AMD EPYC).", "VASP, rev-vdW-DF2 relaxation (44 atoms, 4 k-points, 3 steps): 6.5 min on 32 vCPUs (Intel Xeon).", "VASP, rev-vdW-DF2 single point with band energies (44 atoms, 8 k-points, bands at 51 k-points): 15 min on 32 vCPUs (AMD EPYC).", "Together these used 17 vCPU-hours."]}}